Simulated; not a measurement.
{"formula": "Cs2Mg5Sn3", "space_group": "I4/mmm", "property": "Bader charges", "method": {"name": "r²SCAN, with Bader's analysis of the density", "program": "our DFT code", "known_error": "In our tests on over 100 crystals, our DFT code's and VASP's mean charges of an element differed by 0.01 e in the median, and by about 0.3 e at most, in perchlorates, where our DFT code's match a calculation with all the electrons."}, "notes": ["Sites are numbered by element in the order of the structure's list, and are given only where an element's atoms differ by 0.05 e or more.", "A Bader charge is not an oxidation state: in a salt it's usually smaller, and in an alloy it also counts how the atoms share the space.", "Our own script averages the atoms' charges, and gives any maximum of the density on a bond between two like atoms of a non-metal or metalloid to those atoms.", "Electrons between the atoms, as in an electride, count as an atom's unless the density has a maximum there.", "The values leave out spin–orbit coupling."], "structure": {"cell": {"a": 5.066, "c": 24.611}, "sites": [["Cs", "4e", 0, 0, 0.3018], ["Mg", "2a", 0, 0, 0], ["Mg", "8g", 0, 0.5, 0.0734], ["Sn", "2b", 0, 0, 0.5], ["Sn", "4e", 0, 0, 0.1296]], "relaxed_in": "r²SCAN", "starting_structure": "a calculated one, made by putting other elements into a structure from the Materials Project or the Crystallography Open Database and relaxing it with the learned potential PET-OMat"}, "values": {"mean_charges_e": {"Cs": 0.66, "Mg": 1.42, "Sn": -2.81}, "charges_of_unlike_sites_e": {"Mg1": 1.35, "Mg2": 1.44, "Sn1": -2.86, "Sn2": -2.78}, "mean_basin_volumes_Å3": {"Cs": 43.6, "Mg": 8.8, "Sn": 61.3}}, "ground_state": {"method": "r²SCAN", "program": "our DFT code", "energy_above_hull_meV_per_atom": 0, "magnetic_order": "none"}, "run_times": {"this_property": ["Our DFT code, r²SCAN single point with Bader charges (10 atoms, 288 k-points): 21 s on 4 vCPUs (Intel Xeon)."]}}